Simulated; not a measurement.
{"step": "H in the O vacancy → the vacancy + H on a nearby anion, in a cell of charge +1", "site": "a vacancy of O", "place": "1.4 Å into the amorphous HfO₂ from interface 2, amorphous In₃GaZn₂O₈ over amorphous HfO₂", "stack": "amorphous HfO₂ on amorphous In₃GaZn₂O₈", "series": ["the reactions of one O vacancy (at O111, a vacancy of O) in a stack of amorphous HfO₂ on amorphous In₃GaZn₂O₈, by the reagent", "the step H in the O vacancy → the vacancy + H on a nearby anion, in a cell of charge +1, at the O vacancy of amorphous HfO₂ in a stack of amorphous HfO₂ on amorphous In₃GaZn₂O₈, by its depth at interface 2, amorphous In₃GaZn₂O₈ over amorphous HfO₂", "H in the O vacancy → the vacancy + H on a nearby anion, in a cell of charge +1, at the vacancy that O111 leaves in a stack of amorphous HfO₂ on amorphous InGa₃Zn₂O₈, and in stacks made from the same glass, by the channel's share of In among In and Ga"], "model": "The clean cell has 260 atoms and is 11.0 × 11.0 Å in the plane. It repeats 14 Å of amorphous In₃GaZn₂O₈ and 12 Å of amorphous HfO₂, with no vacuum. The periodic stack has 14 Å of amorphous In₃GaZn₂O₈ and 12 Å of amorphous HfO₂, with two abrupt interfaces and no hydrogen. Both glasses were melted and quenched together, with walls to keep their cations from mixing, on the learned potential NEP89, and then annealed on the learned potential PET-MAD, while a restraint kept the layers from polarising along the normal. This one was chosen from 8 that r²SCAN relaxed, by their energies, gaps, built-in fields and odd coordinations. It was quenched as InGaZnO₄, and In then replaced half of the Ga, evenly in depth and on the sites with more neighbours. r²SCAN aged it by keeping whichever of 812 local disturbances lowered it, and relaxed its atoms and its period at a fixed area. The glass rearranged on that replacement, with atoms moving by up to 2.3 Å, so a site may have other neighbours than in the InGaZnO₄ stack. The disorder of so small a cell leaves a built-in field of about 0.4 V/nm in the amorphous In₃GaZn₂O₈, in r²SCAN. It is one model of many possible local structures.", "method": "Plane-wave PAW DFT in our DFT code, with waves that fade out about a cutoff of 510 eV and end at 561, the one k-point (¼, ¼, ¼) and 0.01 eV of Gaussian smearing. A model of springs sketched routes for this step, with its possible partners and the sides from which they meet. A learned potential followed those, and proposed 4 routes. The meta-GGA r²SCAN took a single point at each one's top, and relaxed the ends of the lowest 3, with all atoms free in a fixed lattice. It ran a climbing-image nudged elastic band of five inner images on 1 of them. That path dipped under an end, so it was run again from the dip. The screened hybrid HSE06 then relaxed that route's ends and band again. The values in the double range-separated hybrid HISS are single points on HSE06's structures. A charge's periodic images are removed by this study's own solution of Komsa and Pasquarello's model for layered dielectrics. A band edge is the bulk's in the same functional, lined up by the potential in its layer. Every functional's start, top and end were solved with a search for lower electronic states. This is one step at one site of one model, and another mechanism can be lower. The energies have no vibrations, tunnelling or temperature.", "known_errors": "Against 10 measured activation energies of H₂'s reaction with dangling bonds and of the H's loss, with zero-point terms, HSE06 was 0.35 eV off on average (16% of their size). That missed our marks, but beat predicting no change between like cases. The others' mean misses were: HISS 0.36 eV (17%), r²SCAN 0.39 eV (18%). At the Si and Ge of a channel, its barriers counted from H₂ in the gas were on average 0.33 eV too low (21%), and its energies to free an H atom 0.48 eV too high (18%). Some of the measured barriers count from H₂ dissolved in the oxide, which could move that first error by 0.1 eV (6%) either way. Those are all in Si, SiGe, SiC or SiO₂, and no other material's, passivant's or step's energy was checked. In 162 cases drawn at random, a wider search from another seed found a top over 0.1 eV lower in r²SCAN for 11, by up to 1.05 eV (65% of its barrier). In 124 cases, VASP's r²SCAN barrier on the same structures differed by 0.01 eV on average (0.9%).", "conventions": "The reaction energy is the end's less the start's. Each is this route's own local minimum, with the reactants or the products side by side, and their lowest form can lie well under it. Atoms keep their numbers in the clean stack, but for added ones and the site's own H, which follow those, and z runs across the layers. Each near atom is given in one periodic image, so a bond may cross the cell's edge. An IAO charge is an atom's charge in our DFT code's intrinsic atomic orbitals. This thin cell's gap is wider than the bulk's, so it can hold a carrier on atoms that it would leave in a thick layer.", "bonds_in_HSE06": {"broken": ["In31–O207", "In31–H261", "O120–Hf177", "Hf150–O258", "Hf151–H261", "Hf158–O241", "Hf169–O208"], "formed": ["O120–Hf153", "Hf157–O258", "Hf172–O223", "Hf176–O221", "O205–H261"]}, "barrier_eV": {"HSE06": 1.23, "HISS": 1.43, "r²SCAN": 1.22}, "reverse_barrier_eV": {"HSE06": 0.98, "HISS": 1.03, "r²SCAN": 0.94}, "reaction_energy_eV": {"HSE06": 0.25, "HISS": 0.4, "r²SCAN": 0.28}, "agreement_of_the_functionals": {"spread_of_the_barrier": "0.21 eV, or 17% of HSE06's barrier", "all_give_the_reaction_energy_one_sign": true}, "paths": {"HSE06": {"distance_along_it_angstrom": [0.0, 0.64, 1.26, 1.81, 2.45, 3.04, 3.68], "uncorrected_energy_eV": [0.0, 0.3, 1.24, 0.65, 0.55, 0.39, 0.27], "lengths_angstrom": {"In31–O207": [2.25, 2.36, 2.46, 2.6, 2.67, 2.65, 2.61], "In31–H261": [1.82, 1.82, 2.12, 2.55, 2.65, 2.68, 2.69], "O120–Hf153": [3.05, 3.03, 3.03, 3.04, 2.96, 2.7, 2.29], "O120–Hf177": [2.28, 2.29, 2.3, 2.32, 2.38, 2.62, 3.05], "Hf150–O258": [2.23, 2.25, 2.28, 2.32, 2.59, 2.94, 3.02], "Hf151–H261": [2.17, 2.41, 2.66, 2.9, 3.09, 3.16, 3.2], "Hf157–O258": [3.35, 3.3, 3.23, 3.1, 2.63, 2.25, 2.2], "Hf157–H261": [3.06, 2.85, 2.56, 2.53, 2.63, 2.7, 2.7], "Hf158–O241": [2.56, 2.59, 2.59, 2.6, 2.79, 2.97, 3.12], "Hf169–O208": [2.49, 2.59, 2.63, 2.7, 2.83, 2.88, 2.96], "Hf172–O223": [3.18, 3.14, 3.14, 3.14, 3.03, 2.9, 2.79], "Hf176–O221": [3.1, 3.06, 3.06, 3.05, 2.96, 2.87, 2.67], "O205–H261": [2.62, 2.15, 1.38, 0.99, 0.98, 0.98, 0.98]}}, "r²SCAN": {"distance_along_it_angstrom": [0.0, 0.64, 1.27, 1.76, 2.41, 2.98, 3.51], "uncorrected_energy_eV": [0.0, 0.31, 1.23, 0.75, 0.58, 0.4, 0.3], "lengths_angstrom": {"In31–O207": [2.25, 2.36, 2.47, 2.59, 2.64, 2.62, 2.6], "In31–H261": [1.82, 1.82, 2.13, 2.51, 2.64, 2.66, 2.68], "O120–Hf153": [3.02, 2.98, 2.99, 2.99, 2.91, 2.62, 2.29], "O120–Hf177": [2.31, 2.32, 2.33, 2.35, 2.42, 2.69, 3.05], "Hf150–O258": [2.26, 2.3, 2.33, 2.37, 2.7, 2.99, 3.04], "Hf151–H261": [2.16, 2.44, 2.69, 2.9, 3.09, 3.17, 3.21], "Hf157–O258": [3.31, 3.24, 3.17, 3.03, 2.51, 2.22, 2.18], "Hf157–H261": [3.07, 2.84, 2.56, 2.53, 2.65, 2.7, 2.7], "Hf158–O241": [2.57, 2.61, 2.61, 2.63, 2.81, 2.97, 3.1], "Hf169–O208": [2.48, 2.59, 2.62, 2.68, 2.79, 2.87, 2.98], "Hf172–O223": [3.17, 3.12, 3.12, 3.12, 3.02, 2.89, 2.79], "Hf176–O221": [3.04, 2.97, 2.98, 2.97, 2.87, 2.73, 2.53], "O205–H261": [2.63, 2.16, 1.37, 1.0, 0.99, 0.98, 0.98]}}}, "hydrogen's_vibrations_in_r²SCAN": {"moving_atoms_with_all_others_held": ["H261"], "harmonic_modes_per_cm": {"start": [683, 886, 1515], "top": ["1251i", 955, 997], "end": [720, 874, 3249]}, "zero_point_energy_to_add_eV": {"barrier": {"H": -0.07, "D": -0.05}, "reverse_barrier": {"H": -0.179, "D": -0.127}, "reaction_energy": {"H": 0.109, "D": 0.077}}}, "rates": {"about": "Estimates as (kT/h) exp(−barrier/kT), with any zero-point term above, and with no entropy or tunnelling. They are for atoms that already lie as at that end, so the supply of a reactant isn't in them. A barrier under 0.15 eV has none, nor has a path with no top between its ends, or an end that is held or that lies over a dip. The isotope ratio is from the harmonic partition functions of the modes above. An error of 0.1 eV is a factor of 18 at 125 °C, and of 6 at 400 °C.", "forward at 125 °C": {"log10_per_second": {"HSE06": -1.8, "HISS": -4.3, "r²SCAN": -1.6}, "spread_in_decades": 2.7, "rate_over_that_with_D_for_every_moving_H": 2.0}, "forward at 400 °C": {"log10_per_second": {"HSE06": 4.5, "HISS": 3.0, "r²SCAN": 4.5}, "spread_in_decades": 1.5, "rate_over_that_with_D_for_every_moving_H": 1.6}, "reverse at 125 °C": {"log10_per_second": {"HSE06": 2.8, "HISS": 2.1, "r²SCAN": 3.3}, "spread_in_decades": 1.2, "rate_over_that_with_D_for_every_moving_H": 4.9}, "reverse at 400 °C": {"log10_per_second": {"HSE06": 7.1, "HISS": 6.8, "r²SCAN": 7.4}, "spread_in_decades": 0.6, "rate_over_that_with_D_for_every_moving_H": 2.6}}, "electrons_in_HSE06": {"gap of amorphous In₃GaZn₂O₈, eV": 2.26, "start": {"iao_charges": {"H261": -0.24, "Hf151": 1.48, "In31": 1.04, "Hf157": 1.55, "Hf152": 1.57, "O205": -0.8}}, "top": {"iao_charges": {"H261": 0.12, "Hf151": 1.47, "In31": 0.67, "Hf157": 1.56, "Hf152": 1.56, "O205": -0.8}, "localised orbitals over the valence edge of amorphous In₃GaZn₂O₈": [{"eV": 0.87, "spin": "both", "filling": 1.0, "largest_shares": {"H261": 0.25, "In31": 0.17, "O205": 0.17, "O207": 0.06}}, {"eV": 5.37, "spin": "both", "filling": 0.0, "largest_shares": {"Hf152": 0.09, "H261": 0.04, "O192": 0.04, "In32": 0.03}}]}, "end": {"iao_charges": {"H261": 0.35, "Hf151": 1.48, "In31": 0.44, "Hf157": 1.58, "Hf152": 1.55, "O205": -0.8}, "localised orbitals over the valence edge of amorphous In₃GaZn₂O₈": [{"eV": 1.4, "spin": "both", "filling": 1.0, "largest_shares": {"In31": 0.35, "H261": 0.12, "O207": 0.07, "Hf151": 0.07}}]}}, "ends_in_HSE06": {"start": [{"atom": "H261", "bonds_angstrom": {"In31": 1.818, "Hf151": 2.169}, "bond_angles_degrees": [122.1]}, {"atom": "Hf151", "bonds_angstrom": {"O106": 1.995, "O100": 2.032, "O61": 2.047, "O200": 2.054, "H261": 2.169, "O192": 2.209}}, {"atom": "In31", "bonds_angstrom": {"H261": 1.818, "O62": 2.093, "O233": 2.112, "O75": 2.13, "O207": 2.247}}, {"atom": "Hf157", "bonds_angstrom": {"O138": 1.957, "O86": 1.983, "O205": 2.003, "O224": 2.027, "O71": 2.215}}, {"atom": "Hf152", "bonds_angstrom": {"O67": 2.043, "O233": 2.054, "O224": 2.072, "O231": 2.106, "O192": 2.139, "O107": 2.141}}, {"atom": "O205", "bonds_angstrom": {"Hf157": 2.003, "Hf154": 2.15, "Hf175": 2.224}, "bond_angles_degrees": [109.0, 110.7, 128.7]}], "end": [{"atom": "H261", "bonds_angstrom": {"O205": 0.977}}, {"atom": "Hf151", "bonds_angstrom": {"O106": 1.978, "O61": 2.024, "O200": 2.071, "O100": 2.107, "O192": 2.228, "In31": 3.256}}, {"atom": "In31", "bonds_angstrom": {"O233": 2.178, "O62": 2.242, "O75": 2.26, "Hf151": 3.256}, "bond_angles_degrees": [71.5, 88.6, 94.4, 101.7, 103.5, 162.3]}, {"atom": "Hf157", "bonds_angstrom": {"O138": 1.987, "O86": 1.991, "O224": 2.023, "O71": 2.159, "O258": 2.195, "O205": 2.283}}, {"atom": "Hf152", "bonds_angstrom": {"O224": 2.037, "O233": 2.045, "O67": 2.064, "O231": 2.096, "O192": 2.143, "O107": 2.159}}, {"atom": "O205", "bonds_angstrom": {"H261": 0.977, "Hf154": 2.226, "Hf157": 2.283, "Hf175": 2.589}, "bond_angles_degrees": [96.8, 103.6, 104.8, 106.6, 118.3, 127.7]}]}, "near_atoms_in_HSE06_angstrom": {"start": {"H261": [-0.58, 0.21, 0.72], "O205": [0.52, -0.59, -1.53], "In31": [0.19, 0.34, 2.36], "O244": [2.39, 0.2, 0.32], "Hf157": [-0.06, -2.37, -0.83], "Hf151": [-2.2, 1.51, 0.1], "O200": [-2.36, 0.41, -1.63], "O86": [1.41, -2.78, 0.44], "O100": [-0.96, 2.86, -0.79], "Hf154": [-0.74, -0.05, -3.18], "Hf175": [2.58, 0.19, -1.82], "O224": [-1.55, -2.85, 0.46], "O207": [0.82, 2.47, 2.0], "O192": [-3.1, 0.16, 1.6], "O233": [-1.02, -1.24, 3.07], "O183": [2.5, 2.11, -1.3], "O71": [-1.34, -2.1, -2.61], "Hf169": [3.02, -1.64, 1.11], "O61": [-1.77, 2.76, 1.67], "O217": [1.47, 0.54, -3.58], "Hf152": [-2.62, -1.9, 1.96], "O241": [-0.85, 2.01, -3.48], "O208": [3.46, -1.68, -1.34], "Hf150": [-0.34, 4.02, 0.79], "O138": [0.84, -3.52, -2.13], "O140": [-0.03, -1.3, -4.73], "O120": [-2.41, 0.15, -4.41], "Hf158": [-1.05, 4.32, -2.39], "Hf165": [0.06, -3.25, -3.99], "Hf176": [2.97, -3.52, -2.46], "Hf153": [-3.2, -2.6, -3.38], "Hf145": [-2.87, -4.65, 0.17], "O258": [-1.12, 5.45, -0.73], "Hf177": [-2.51, 2.42, -4.69], "O223": [-0.94, -5.04, -3.66], "O221": [4.53, -4.25, -5.05], "Hf172": [0.29, 5.09, -6.46]}, "top, those over 0.1 Å from the start": {"H261": [0.0, 0.0, 0.0], "O205": [0.36, -0.48, -1.24], "In31": [0.11, 0.25, 2.1], "O244": [2.52, 0.22, 0.31], "Hf175": [2.68, 0.24, -1.81], "O207": [0.86, 2.59, 1.98], "O217": [1.44, 0.5, -3.47]}, "end, those over 0.1 Å from the start": {"H261": [0.3, -0.26, -0.51], "O205": [0.43, -0.75, -1.34], "In31": [0.01, 0.25, 2.12], "O244": [2.53, 0.12, 0.25], "Hf157": [-0.15, -2.9, -0.84], "Hf151": [-2.2, 1.63, 0.17], "O200": [-2.28, 0.45, -1.53], "O86": [1.43, -2.84, 0.36], "O100": [-1.08, 3.18, -0.71], "Hf154": [-0.77, -0.16, -3.12], "Hf175": [2.79, 0.16, -1.87], "O224": [-1.58, -2.8, 0.6], "O207": [0.96, 2.68, 2.11], "O233": [-1.14, -1.25, 3.21], "O71": [-1.24, -2.26, -2.59], "Hf169": [2.94, -1.66, 1.26], "O61": [-1.7, 2.74, 1.78], "O217": [1.51, 0.46, -3.48], "O241": [-0.88, 1.78, -3.61], "O208": [3.6, -1.74, -1.62], "Hf150": [-0.19, 3.97, 0.97], "O138": [0.99, -3.61, -2.3], "O120": [-2.51, -0.42, -4.17], "Hf158": [-0.99, 4.62, -2.33], "Hf165": [0.14, -3.22, -4.09], "Hf176": [3.07, -3.58, -2.66], "Hf153": [-3.18, -2.45, -3.38], "Hf145": [-2.93, -4.51, 0.23], "O258": [-1.07, 6.11, -0.97], "Hf177": [-2.45, 2.6, -4.67], "O223": [-0.75, -5.1, -3.93], "O221": [4.44, -4.19, -4.87]}}, "other_routes_in_r²SCAN": ["Its end relaxed to the start's bonds, or most of the way."], "run_times": ["r²SCAN relaxation in our DFT code (260 atoms): 135 s on 16 vCPUs (AMD EPYC).", "r²SCAN single point with a search for lower states in our DFT code, 4 runs (260 atoms): 209 to 318 s each on 32 vCPUs (AMD EPYC, Intel Xeon).", "sketches of the reaction's routes from a model of springs: 6 s on 2 vCPUs (AMD EPYC).", "searches for saddles and their ends with a learned potential, and not DFT (260 atoms): 49 s on one shared H100.", "r²SCAN single point in our DFT code, 4 runs (260 atoms): 66 to 146 s each on 16 vCPUs (AMD EPYC, Intel Xeon).", "r²SCAN relaxation of a reaction's end in our DFT code, 8 runs (260 atoms): 214 to 798 s each on 16 vCPUs (AMD EPYC, Intel Xeon).", "r²SCAN elastic band in our DFT code, 2 runs (260 atoms): 525 to 796 s each on 32 vCPUs (AMD EPYC).", "HSE06 relaxation in our DFT code (260 atoms): 35 s on one H200.", "HSE06 single point with a search for lower states in our DFT code (260 atoms): 1,199 s on 32 vCPUs (AMD EPYC).", "HSE06 relaxation of a reaction's end in our DFT code, 2 runs (260 atoms): 20 to 21 s each on one H200.", "HSE06 elastic band in our DFT code (260 atoms): 135 s on one H200.", "HSE06 single point with a search for lower states in our DFT code, 3 runs (260 atoms): 60 to 66 s each on one H200.", "HISS single point with a search for lower states in our DFT code, 3 runs (260 atoms): 83 to 99 s each on one H200.", "HISS single point with a search for lower states in our DFT code (260 atoms): 1,479 s on 32 vCPUs (AMD EPYC).", "r²SCAN displacements of hydrogen in our DFT code, 3 runs (260 atoms): 257 to 749 s each on 16 vCPUs (AMD EPYC, Intel Xeon)."]}